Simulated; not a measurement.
{"formula": "NaPdPS4", "space_group": "I4/mcm", "property": "spin–orbit splittings at the band edges", "method": {"name": "r²SCAN with spin–orbit coupling", "program": "dft", "known_error": "In our tests on 11 semiconductors with no atom heavier than tellurium, r²SCAN's split-off energies were typically 5% under the measured ones (in Carrier and Wei, arXiv:cond-mat/0403409), while its gaps are usually too narrow, and its spin splittings have had only one test against measurement (Sakano et al., arXiv:1205.3005)."}, "notes": ["The bands, and so the gap, were made self-consistent with spin–orbit coupling, with no atom moved.", "The crystal has an inversion, which with time reversal keeps every level twofold, so no band's spins are split.", "Coordinates of k are in the reciprocal axes of the conventional cell.", "The remaining notes are on the crystal's structure and ground state.", "The gap in r²SCAN is typically 20 to 30% too narrow, by our tests."], "structure": {"cell": {"a": 7.35, "c": 12.362}, "sites": [["Na", "4a", 0, 0, 0.25], ["Pd", "4d", 0, 0.5, 0], ["P", "4b", 0, 0.5, 0.25], ["S", "16l", 0.1497, 0.6497, 0.1415]], "relaxed_in": "r²SCAN", "starting_structure": "a measured one from the Crystallography Open Database"}, "values": {"r²SCAN_gap_without_the_coupling_eV": 1.35, "r²SCAN_gap_with_the_coupling_eV": 1.35, "valence_top_at": "zone-boundary point k = (0, 0, 1)", "conduction_bottom_at": "zone-boundary point k = (0.5, 0.5, 0)", "valence_spin_splitting_meV": 0, "valence_spin_splitting_coefficient_α_eV_Å": 0, "conduction_spin_splitting_meV": 0, "conduction_spin_splitting_coefficient_α_eV_Å": 0}, "ground_state": {"method": "r²SCAN", "program": "dft", "energy_above_hull_meV_per_atom": 0, "magnetic_order": "none"}, "notes_on_the_results": {"notes": ["Without the coupling, neither edge is a threefold level that lies clear of the other bands, so no split-off energy is given."]}, "run_times": {"this_property": ["r²SCAN+SOC single point with band energies (14 atoms, 3×3×3 k-mesh, with a search for the band edges over many further k-points): 9 s on 16 vCPUs (AMD EPYC)."]}}